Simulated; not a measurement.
{"formula": "Zr4NbAl3", "space_group": "C2/m", "property": "magnetic ground state among collinear orders", "method": {"name": "r²SCAN", "program": "dft", "known_error": "On metals with no moment on V to Ni or in an f shell in our tests, it told rightly whether a magnet has a net moment or is an antiferromagnet in 4 of 7, gave moments to 7 of 18 that have no magnetic order, and made weak magnets' moments several times too large. Its competing phases and elements may have used any of our builds. Put on one zero, their energies agreed within 0.13 meV per atom in nine of ten, but about one magnetic run in fifty ended in another state."}, "notes": ["The moments are spins alone, and a site's is that within a sphere whose radius is about 0.4 of its atom's shortest bond.", "A label such as Zr2 counts that element's sites, in the structure's order."], "caution": "Some of these results are doubtful; see the notes after them.", "structure": {"cell": {"a": 15.481, "b": 5.294, "c": 10.932, "beta": 134.66}, "sites": [["Zr", "4g", 0, 0.2507, 0], ["Zr", "4i", 0.078, 0, 0.358], ["Zr", "4i", 0.2804, 0, 0.3536], ["Zr", "4i", 0.4173, 0, 0.1965], ["Nb", "4i", 0.2126, 0, 0.7884], ["Al", "4h", 0, 0.2477, 0.5], ["Al", "4i", 0.1654, 0, 0.9982], ["Al", "4i", 0.3336, 0, 0.6727]], "relaxed_in": "r²SCAN", "starting_structure": "a calculated one from the Alexandria database"}, "values": {"magnetic_order": "antiferromagnetic", "kind_of_order_is_decided_in_this_method": false, "net_moment_μB_per_formula_unit": 0.0, "site_moments_μB": {"Zr2": [0.35, -0.35], "Zr3": [0.16, -0.16], "Zr4": [0.28, -0.28], "Nb": [0.38, -0.38]}, "list_of_orders": [{"order": "the ground state's order (spins opposed in none of the Nb–Zr4 pairs at 3.17 Å, all at 3.40 Å, all of the Zr3–Zr4 pairs at 3.54 Å and none of the Zr2–Zr2 pairs at 4.67 Å)", "energy_meV_per_magnetic_atom": -2.8}, {"order": "spins opposed in half of the Nb–Zr4 pairs at 3.17 Å, half at 3.40 Å, none of the Zr3–Zr4 pairs at 3.54 Å and none of the Zr2–Zr2 pairs at 4.67 Å (0.3 μB on only 5/6 of the Zr and 0.2 μB on Nb)", "energy_meV_per_magnetic_atom": -1.0}, {"order": "spins opposed in all of the Nb–Zr4 pairs at 3.17 Å, all at 3.40 Å and all of the Zr2–Zr2 pairs at 4.67 Å (0.3 μB on only 2/3 of the Zr)", "energy_meV_per_magnetic_atom": -0.8}, {"order": "parallel spins (0.2 μB on Nb)", "energy_meV_per_magnetic_atom": 0}]}, "ground_state": {"method": "r²SCAN", "program": "dft", "energy_above_hull_meV_per_atom": 80}, "notes_on_the_results": {"notes": ["By their coarse meshes of k-points, the list's energies can be several meV off.", "Another structure of this formula, one built by analogy with a form of Zr₄NbGa₃, in space group I4/mcm, lies 61 meV per atom below the crystal.", "The magnetic order is undecided, since the lowest states are too close to rank with confidence. One of them has a net moment of 1.3 μB per formula unit, and the values are for another. Spins are parallel out to 3.18 Å, and opposed in all of the Nb–Zr4 pairs at 3.40 Å and in half of the Nb–Zr2 pairs at 3.56 Å. That leaves out the Zr atoms with smaller moments. DFT often gives a metal weak moments that the real one lacks, so this one's may not be real.", "This is the lowest state found from 51 collinear starts. The list's distances and energies, per magnetic atom, are from rougher runs with fewer k-points, on the structure relaxed from parallel spins. With the full k-points, and relaxed only where that promised a gain, this state lies 2.7 meV per magnetic atom below parallel spins. Relaxing this order promised next to no gain, so its structure is the one to which the parallel start relaxed. The list leaves out further states, from −0.2 up. The atoms that count as magnetic here are half of the Zr and all of the Nb."]}}